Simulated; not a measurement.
{"formula": "Pd6CuSn2", "space_group": "P4_2/mnm", "property": "relaxed structure and formation energy", "method": {"name": "r²SCAN", "program": "dft", "known_error": "On alloys and other crystals with few anions or none in our tests, it missed measured formation enthalpies by 0.05 eV per atom and volumes by 1.5% on average. Its competing phases and elements may have used any of our builds. Put on one zero, their energies agreed within 0.13 meV per atom in nine of ten, but about one magnetic run in fifty ended in another state."}, "notes": ["A learned potential took the relaxation's first steps, and DFT finished it. No distortion of lower symmetry was looked for, except any that an order of spins or orbitals brings, so the crystal may be unstable against one.", "The values with spin–orbit coupling rest on a further run, with no atom moved. All the others leave it out.", "The hull is built from a list of measured and predicted phases of these elements, in the same method. Most of those were relaxed by a learned potential and then loosely by DFT, which in a few left the potential's cell as it was.", "In our tests the cohesive energies of 22 transition metals missed by 0.4 eV per atom on average, and a compound carries its elements' errors in proportion.", "The states at the Fermi level are averaged over about 0.1 eV.", "A label such as Pd1 counts that element's sites, in the structure's order.", "The formation energy is relative to fcc Pd (ferromagnetic in r²SCAN, unlike the real metal; the moments lower that metal by about 10 meV per Pd atom), fcc Cu and grey Sn.", "Our list of phases has no other structure of this formula, so none was compared.", "r²SCAN puts grey tin, the reference for Sn, about 0.1 eV per atom too far below white tin, the metal (against the real difference in Mehl et al., arXiv:2010.07168). So a metal's formation energy can be about 0.1 eV too high for each Sn atom, as our fit to measured intermetallics also finds, with a wide scatter. That changes its energy above the hull only where elemental Sn is a competing phase."], "structure": {"cell": {"a": 8.193, "c": 4.181}, "sites": [["Pd", "4f", 0.3685, 0.3685, 0], ["Pd", "8i", 0.0242, 0.3269, 0], ["Cu", "2a", 0, 0, 0], ["Sn", "4g", 0.3038, 0.6962, 0]], "relaxed_in": "r²SCAN", "before_relaxation": {"source": "a calculated one from the Alexandria database", "space_group": "P4_2/mnm", "cell": {"a": 8.275, "c": 4.238}, "sites": [["Pd", "4f", 0.3689, 0.3689, 0], ["Pd", "8i", 0.0246, 0.3266, 0], ["Cu", "2a", 0, 0, 0], ["Sn", "4g", 0.303, 0.697, 0]]}}, "values": {"formation_energy_eV_per_atom": -0.44, "energy_above_hull_meV_per_atom": 5, "cohesive_energy_eV_per_atom": 4.33, "band_gap_eV": 0.0, "states_at_fermi_level_per_eV_per_atom": 0.39, "unenhanced_sommerfeld_coefficient_mJ_per_K2_per_mol_of_atoms": 0.92, "density_g_per_cm3": 11.12, "volume_Å3_per_atom": 15.59, "magnetic_order": "none", "formation_energy_with_spin_orbit_eV_per_atom": -0.435, "band_gap_with_spin_orbit_eV": 0.0, "states_at_fermi_level_with_spin_orbit_per_eV_per_atom": 0.39, "dimensions_of_bonding": 3, "is_polar": false, "nearest_neighbours_Å": {"Pd–Cu": 2.59, "Pd–Sn": 2.69}, "neighbours": {"Pd1": "2 Cu at 2.59 Å, 4 Sn (2 at 2.74 and 2 at 2.89 Å) and 7 Pd (2 at 2.84, 4 at 2.93 and 1 at 3.05 Å)", "Pd2": "1 Cu at 2.69 Å, 3 Sn (1 at 2.69 and 2 at 2.74 Å) and 8 Pd at 2.84 to 2.93 Å [cuboctahedron]", "Cu": "8 Pd (4 at 2.59 and 4 at 2.69 Å) and 4 Sn at 3.09 Å", "Sn": "10 Pd (2 at 2.69, 6 at 2.74 and 2 at 2.89 Å) and 2 Cu at 3.09 Å"}, "lowest_mixture_of_other_formulas": [{"formula": "Pd3Sn", "space_group": "Pm-3m", "share_of_atoms": 0.889, "formation_energy_eV_per_atom": -0.5, "structure_is_from": "the Materials Project"}, {"formula": "Cu", "share_of_atoms": 0.111}], "energy_above_that_mixture_meV_per_atom": 5}, "notes_on_the_results": {"notes": ["The relaxed crystal is itself among the listed phases, one from Alexandria.", "No lower state came from starting with parallel spins."]}, "run_times": {"relaxation_and_ground_state": ["The learned potential PET-MAD, first guess at the structure, which DFT may not use (18 atoms): 15 s on 4 vCPUs (AMD EPYC).", "r²SCAN single point, 5 runs (18 atoms): from 12 s (108 k-points, light settings) to 44 s (108 k-points, spin-polarised, light settings) on 4 vCPUs, summing to 2.3 min.", "r²SCAN relaxation (18 atoms, 160 k-points, 5 steps): 32 s on 4 vCPUs (AMD EPYC 9R45).", "r²SCAN single point with band energies (18 atoms, 160 k-points, bands at 103 k-points): 76 s on 4 vCPUs (Intel Xeon 6975P-C).", "r²SCAN single point with density of states (18 atoms, 64 k-points, 512-point k-mesh for the density of states): 69 s on 4 vCPUs (AMD EPYC 7R32).", "r²SCAN+SOC single point with density of states (18 atoms, 64 k-points, 512-point k-mesh for the density of states): 50 s on 16 vCPUs (AMD EPYC).", "Together these used 35 vCPU-minutes."]}}